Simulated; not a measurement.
{"formula": "Mg3Se2S", "space_group": "Cc", "property": "refractive index and optical absorption", "method": {"name": "r²SCAN+rVV10 by independent particles, moved to HSE06's gap, without excitons, local fields, phonons or spin–orbit coupling", "program": "dft", "known_error": "In our tests on 54 crystals with direct gaps over 1.2 eV, it missed the refractive index measured below the gap by 3% on average, while Abbe numbers were about a quarter too high, and absorption near the edge was often only half the measured."}, "notes": ["The onsets share the error of HSE06's gap. In our tests on 150 semiconductors to which it gave 1 to 4 eV, HSE06 missed the measured gap by 0.3 eV on average, and was up to about 1 eV too narrow in ionic ones.", "The remaining notes are on the crystal's structure and ground state.", "The gap in r²SCAN+rVV10 is typically 20 to 30% too narrow, by our tests."], "caution": "Some of these results are doubtful; see the notes after them.", "structure": {"cell": {"a": 7.143, "b": 12.378, "c": 7.138, "beta": 109.41}, "sites": [["Mg", "4a", 0, 0.0774, 0], ["Mg", "4a", 0.0032, 0.2436, 0.5133], ["Mg", "4a", 0.0177, 0.4162, 0.0137], ["Se", "4a", 0.3811, 0.0838, 0.1337], ["Se", "4a", 0.3824, 0.2525, 0.6336], ["S", "4a", 0.3819, 0.4186, 0.1342]], "relaxed_in": "r²SCAN+rVV10", "starting_structure": "a calculated one from the Alexandria database"}, "values": {"refractive_index_at_long_wavelengths": 2.05, "electronic_permittivity": 4.22, "refractive_index_at_589_nm": 2.13, "birefringence_at_long_wavelengths": 0.0, "birefringence_at_589_nm": 0.0, "abbe_number": 20, "onset_of_direct_absorption_at_1_per_μm_eV": 3.9, "onset_above_band_gap_eV": 0.05, "onset_of_direct_absorption_at_10_per_μm_eV": 4.9, "direct_absorption_at_589_nm_per_μm": 0, "efficiency_of_an_ideal_solar_cell_0.5_μm_thick_by_direct_absorption_percent": 0.1}, "ground_state": {"method": "r²SCAN+rVV10", "program": "dft", "energy_above_hull_meV_per_atom": 39, "magnetic_order": "none"}, "notes_on_the_results": {"notes": ["Every transition is moved up by 0.38 eV, which makes the least direct gap 3.85 eV, as in HSE06. That is also its band gap.", "The transition across r²SCAN+rVV10's least direct gap, at Γ, is allowed: its Kane energy 2|p|²/m is 3.8 eV, as a mean over polarisations. Another strong transition lies only 0.05 eV higher, and isn't counted.", "The polarisations' onsets lie close together: their spread, from where one reaches 1 per μm to where all do, is 0.06 eV.", "Up to 11 eV, the mean ε₂, smoothed, has peaks of 10 at 6.5 eV and 8.3 at 8.0 eV.", "Spin–orbit coupling, which is left out, narrows the band gap by 0.09 eV, and may move the onsets by as much."]}, "run_times": {"this_property": ["HSE06 single point with band energies (12 atoms, 3×3×3 k-mesh, bands at 3 k-points): 38 s on 16 vCPUs (AMD EPYC).", "r²SCAN+rVV10 single point with independent-particle optics, 2 runs (12 atoms, 4×4×4 k-mesh): 26 s (1 k-point for the optics, 25 empty bands) and 9.1 min (55 empty bands) on 4 vCPUs (AMD EPYC).", "Together these used 48 vCPU-minutes."]}}